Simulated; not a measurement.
{"material": "amorphous HfTiO₄ on InGaAs₂", "family": "amorphous insulators on silicon, germanium and other cubic channels", "design": {"channel": "InGaAs2", "host": "Ti", "guest": "Hf", "share": 0.5, "nitrogen": 0}, "what": "one periodic stack of amorphous HfTiO₄ and InGaAs₂(001), with two interfaces", "formula": "Ga24Hf23In24Ti23As40O104", "method": "A stack is periodic, with two abrupt interfaces on InGaAs₂(001), and has no native oxide, interlayer, hydrogen or fixed charge. Both of the channel's faces end in Ga and In. The insulator has just enough extra anions to take the electrons of the faces' cut bonds. The channel is an unstrained, ordered cell of eight atoms, and not a random alloy. The insulator was melted and quenched between the faces by the learned potential PET-MAD, with every mass set to 25 u, under restraints that keep the channel whole, its back bonds free of anions, the anions apart and the film unpolarised. Then r²SCAN relaxed it for up to about eight steps at one k-point, with the channel's inner planes held, and lined up the two sides by the potentials at their atoms. The insulator's edges are medians over 6 cells of the glass alone, which PET-MAD quenched and r²SCAN relaxed. They are from PBE0 with 1/ε∞ of exact exchange, in one snapshot of PET-MAD's zero-point and 300 K vibrations. The channel's edges are HSE06's at r²SCAN's lattice, with the valence edge raised as spin–orbit coupling raises r²SCAN's. The code is our DFT code, but for the channel's lattice and spin–orbit shift and the glass's ε∞, which are VASP's.", "check_against_measurements": {"summary": "This method failed its check, against internal photoemission from one group on 12 channels and photoemission from seven groups on silicon. Between channels, a change in the insulator's conduction edge over the channel's valence edge was 0.68 eV off (root mean square), where 0.5 was allowed and predicting no change gives 0.70. A change of insulator was 0.69 eV off for electrons, against 0.64, and 0.87 for holes, against 0.92. Without silica, both were about twice as far off as predicting no change. Against internal photoemission, the conduction edges of insulators other than silica lay 0.5 eV too low on silicon, on average, and 0.5 eV too high on germanium. Barriers for holes were 0.7 eV too high on average, and Al₂O₃'s and HfO₂'s on silicon 0.9 to 2.3 eV too high. Nine of the alloy channels weren't compared, SiGe among them. The channel's gap, which the barrier for electrons subtracts, is unchecked, as are the density, the permittivity and the bonds.", "properties": {}}, "caveats": ["The potential feels no long-range field, and it sets where the ions near the interface end up, and so the interface's dipole. Melting eight pairs again in r²SCAN moved their mean barriers by up to 0.7 eV, and the standard errors leave that out.", "A stack has a gap if r²SCAN gives it over 0.3 eV at its one k-point. The others are averaged in, and the mean is unsound if they are the majority.", "By our own rule, a cell is partly crystallised if its cations' strongest Bragg peak is over half a perfect crystal's. Glassy ones have 0.15 to 0.4 of it, and some lie between.", "The hybrid's gaps of these glasses can miss those of real films by about 2 eV either way. Silica's is 9.9 eV against a measured 8.9 (Afanas'ev and Stesmans, 2000)."], "against_photoemission": "This very pair wasn't compared. In the check's HfO₂ on InGaAs₂, the insulator's conduction edge over the channel's valence edge is within 0.1 eV of one group's measured value, and the barrier for holes is 0.55 eV above what follows from that group's gap of the insulator. This design may miss by another amount.", "this_stack": {"electron_barrier_ev": 1.296, "hole_barrier_ev": 3.308, "r2scan_gap_at_one_k_point_ev": 1.012}, "mean_of_all_stacks": {"electron_barrier_ev": 1.813, "hole_barrier_ev": 2.796, "percent_with_a_gap": 100.0}, "partly_crystallised": false, "strongest_bragg_peak_of_the_cations": 0.222, "mean_atom_of_the_channel_faces": {"bonds_to_insulator_anions": 2.438, "bonds_to_insulator_cations": 0.125, "bonds_along_the_face": 0.0, "share_with_under_four_bonds": 0.0}, "largest_force_left_ev_angstrom": 0.382, "quench_ps": 13.8, "structure_from_learned_potential": {"lattice_angstrom": [[11.782, 0.0, 0.0], [0.0, 11.782, 0.0], [0.0, 0.0, 31.241]], "sites_fractional": [["Ga", 0.0082, 0.9977, 0.4658], ["In", 0.2282, 0.2368, 0.4656], ["Ga", 0.018, 0.5174, 0.4785], ["In", 0.2269, 0.7626, 0.4801], ["Ga", 0.4678, 0.9909, 0.4681], ["In", 0.7489, 0.2325, 0.4779], ["Ga", 0.4726, 0.4613, 0.4616], ["In", 0.7878, 0.7654, 0.4906], ["As", 0.1038, 0.3811, 0.427], ["As", 0.3775, 0.1245, 0.4172], ["As", 0.1089, 0.8636, 0.4204], ["As", 0.3748, 0.6298, 0.4321], ["As", 0.6272, 0.3687, 0.4218], ["As", 0.8871, 0.1298, 0.4253], ["As", 0.6198, 0.8687, 0.4357], ["As", 0.8832, 0.6292, 0.431], ["Ga", 0.9957, 0.2524, 0.3769], ["In", 0.2446, 0.9927, 0.3758], ["Ga", 0.9924, 0.7424, 0.3767], ["In", 0.251, 0.5028, 0.3796], ["Ga", 0.5028, 0.251, 0.3761], ["In", 0.7443, 0.9964, 0.381], ["Ga", 0.5013, 0.7489, 0.3826], ["In", 0.7525, 0.5048, 0.3784], ["As", 0.1151, 0.125, 0.33], ["As", 0.385, 0.375, 0.33], ["As", 0.1151, 0.625, 0.33], ["As", 0.385, 0.875, 0.33], ["As", 0.6151, 0.125, 0.33], ["As", 0.885, 0.375, 0.33], ["As", 0.6151, 0.625, 0.33], ["As", 0.885, 0.875, 0.33], ["Ga", 0.0, 0.0, 0.2828], ["In", 0.25, 0.25, 0.2828], ["Ga", 0.0, 0.5, 0.2828], ["In", 0.25, 0.75, 0.2828], ["Ga", 0.5, 0.0, 0.2828], ["In", 0.75, 0.25, 0.2828], ["Ga", 0.5, 0.5, 0.2828], ["In", 0.75, 0.75, 0.2828], ["As", 0.1151, 0.375, 0.2357], ["As", 0.385, 0.125, 0.2357], ["As", 0.1151, 0.875, 0.2357], ["As", 0.385, 0.625, 0.2357], ["As", 0.6151, 0.375, 0.2357], ["As", 0.885, 0.125, 0.2357], ["As", 0.6151, 0.875, 0.2357], ["As", 0.885, 0.625, 0.2357], ["Ga", 0.0, 0.25, 0.1886], ["In", 0.25, 0.0, 0.1886], ["Ga", 0.0, 0.75, 0.1886], ["In", 0.25, 0.5, 0.1886], ["Ga", 0.5, 0.25, 0.1886], ["In", 0.75, 0.0, 0.1886], ["Ga", 0.5, 0.75, 0.1886], ["In", 0.75, 0.5, 0.1886], ["As", 0.1151, 0.125, 0.1414], ["As", 0.385, 0.375, 0.1414], ["As", 0.1151, 0.625, 0.1414], ["As", 0.385, 0.875, 0.1414], ["As", 0.6151, 0.125, 0.1414], ["As", 0.885, 0.375, 0.1414], ["As", 0.6151, 0.625, 0.1414], ["As", 0.885, 0.875, 0.1414], ["Ga", 0.9973, 0.0025, 0.0959], ["In", 0.2443, 0.2596, 0.0931], ["Ga", 0.0049, 0.4996, 0.0906], ["In", 0.2436, 0.7568, 0.0957], ["Ga", 0.5018, 0.0006, 0.0928], ["In", 0.7585, 0.2422, 0.0946], ["Ga", 0.4964, 0.5064, 0.0944], ["In", 0.7452, 0.7546, 0.0913], ["As", 0.1085, 0.3679, 0.0393], ["As", 0.4025, 0.1477, 0.0494], ["As", 0.123, 0.8949, 0.0481], ["As", 0.3681, 0.6287, 0.0497], ["As", 0.6329, 0.3879, 0.0552], ["As", 0.8763, 0.1038, 0.0465], ["As", 0.6071, 0.8748, 0.0396], ["As", 0.8888, 0.6377, 0.0429], ["Ga", 0.9824, 0.2181, 0.9938], ["In", 0.2568, 0.0379, 0.0056], ["Ga", 0.0093, 0.7742, 0.002], ["In", 0.2695, 0.481, 0.9978], ["Ga", 0.5242, 0.2784, 0.0033], ["In", 0.7147, 0.0212, 0.9884], ["Ga", 0.4701, 0.7491, 0.9984], ["In", 0.7747, 0.4815, 0.0011], ["O", 0.5228, 0.9076, 0.6551], ["O", 0.3144, 0.5258, 0.8303], ["O", 0.2564, 0.9717, 0.8917], ["Hf", 0.7565, 0.681, 0.59], ["Ti", 0.5685, 0.9261, 0.7084], ["O", 0.7175, 0.9678, 0.6956], ["Ti", 0.227, 0.5838, 0.7812], ["O", 0.3327, 0.9097, 0.4826], ["O", 0.2375, 0.2593, 0.737], ["O", 0.2107, 0.0566, 0.5818], ["Hf", 0.6706, 0.0174, 0.8582], ["Ti", 0.4896, 0.7556, 0.8523], ["Ti", 0.5769, 0.5921, 0.652], ["O", 0.9614, 0.6611, 0.8847], ["O", 0.1336, 0.5063, 0.5888], ["O", 0.9896, 0.4728, 0.8347], ["Hf", 0.7628, 0.2747, 0.9371], ["O", 0.1975, 0.7353, 0.8894], ["O", 0.945, 0.0349, 0.7642], ["O", 0.3823, 0.8834, 0.9793], ["Ti", 0.8837, 0.5271, 0.665], ["O", 0.5907, 0.7272, 0.6127], ["O", 0.5309, 0.0237, 0.9123], ["O", 0.5191, 0.448, 0.5195], ["O", 0.7349, 0.6202, 0.6597], ["O", 0.8005, 0.8133, 0.6351], ["O", 0.867, 0.3091, 0.6034], ["O", 0.3548, 0.828, 0.8247], ["O", 0.9775, 0.9728, 0.5948], ["O", 0.341, 0.355, 0.5951], ["O", 0.0459, 0.1018, 0.8814], ["O", 0.5183, 0.0897, 0.8371], ["O", 0.5152, 0.0658, 0.7298], ["O", 0.5835, 0.5548, 0.7124], ["O", 0.2665, 0.0016, 0.7126], ["O", 0.4226, 0.3042, 0.7937], ["Ti", 0.2772, 0.5016, 0.61], ["O", 0.6243, 0.8404, 0.8462], ["Hf", 0.1309, 0.8971, 0.5974], ["O", 0.6464, 0.7675, 0.7233], ["O", 0.4267, 0.5048, 0.7582], ["O", 0.3426, 0.1034, 0.9427], ["O", 0.4408, 0.8138, 0.9014], ["O", 0.1239, 0.1434, 0.9716], ["O", 0.1064, 0.6635, 0.8052], ["O", 0.5524, 0.6698, 0.7941], ["O", 0.9671, 0.8659, 0.9513], ["Ti", 0.2617, 0.0179, 0.5231], ["O", 0.4967, 0.2877, 0.9441], ["Hf", 0.4768, 0.1852, 0.8964], ["O", 0.4291, 0.2794, 0.6946], ["O", 0.4948, 0.4516, 0.6549], ["O", 0.8415, 0.8359, 0.7426], ["Ti", 0.2318, 0.2115, 0.5914], ["Hf", 0.1399, 0.3789, 0.6956], ["O", 0.7351, 0.345, 0.5329], ["Hf", 0.4992, 0.4825, 0.9381], ["O", 0.877, 0.2965, 0.8004], ["O", 0.6766, 0.4296, 0.9452], ["O", 0.5879, 0.17, 0.4875], ["Ti", 0.9932, 0.3901, 0.5891], ["Hf", 0.7326, 0.2213, 0.5826], ["O", 0.1893, 0.2361, 0.6565], ["Hf", 0.4627, 0.2367, 0.519], ["O", 0.2547, 0.478, 0.6651], ["Hf", 0.0156, 0.3124, 0.8478], ["Ti", 0.7994, 0.9882, 0.7438], ["O", 0.697, 0.9527, 0.7861], ["O", 0.5171, 0.6368, 0.9623], ["O", 0.7152, 0.8459, 0.5564], ["Ti", 0.3976, 0.9464, 0.9263], ["O", 0.8585, 0.3046, 0.8808], ["Hf", 0.0205, 0.0128, 0.8226], ["Ti", 0.4979, 0.4193, 0.717], ["O", 0.1076, 0.6363, 0.5045], ["O", 0.655, 0.2514, 0.6474], ["O", 0.8983, 0.927, 0.5003], ["O", 0.9728, 0.4659, 0.5338], ["O", 0.0888, 0.6838, 0.9647], ["Hf", 0.2809, 0.4017, 0.8756], ["O", 0.0129, 0.2848, 0.7234], ["O", 0.7074, 0.6178, 0.5269], ["Ti", 0.6543, 0.4795, 0.5421], ["Hf", 0.0271, 0.6343, 0.5634], ["O", 0.1309, 0.3137, 0.9002], ["O", 0.8936, 0.5642, 0.6053], ["O", 0.8547, 0.0112, 0.8503], ["Ti", 0.468, 0.6779, 0.7366], ["O", 0.3769, 0.1525, 0.6288], ["O", 0.382, 0.337, 0.4747], ["O", 0.8005, 0.4115, 0.6932], ["Hf", 0.8435, 0.9741, 0.5596], ["O", 0.879, 0.3421, 0.9789], ["O", 0.8897, 0.7267, 0.5479], ["Ti", 0.217, 0.8546, 0.8553], ["O", 0.3104, 0.4817, 0.9313], ["Hf", 0.4966, 0.4942, 0.8224], ["O", 0.3437, 0.0982, 0.7872], ["Hf", 0.5281, 0.1695, 0.7799], ["Ti", 0.7422, 0.2908, 0.8354], ["Ti", 0.727, 0.2821, 0.6984], ["O", 0.3151, 0.6902, 0.7529], ["O", 0.3523, 0.6341, 0.5987], ["O", 0.6913, 0.1674, 0.805], ["O", 0.4531, 0.6872, 0.6762], ["O", 0.4775, 0.8906, 0.5765], ["Ti", 0.2759, 0.245, 0.7921], ["O", 0.3165, 0.222, 0.872], ["O", 0.6639, 0.203, 0.8851], ["Hf", 0.4035, 0.7842, 0.6224], ["O", 0.4444, 0.428, 0.9969], ["Hf", 0.3183, 0.9382, 0.7665], ["O", 0.2669, 0.867, 0.634], ["O", 0.6483, 0.5185, 0.5983], ["O", 0.4213, 0.0663, 0.5194], ["O", 0.6473, 0.4066, 0.825], ["Hf", 0.7031, 0.7728, 0.7873], ["O", 0.8281, 0.6766, 0.8079], ["O", 0.807, 0.1649, 0.7252], ["O", 0.1618, 0.4879, 0.7455], ["O", 0.2802, 0.2097, 0.5328], ["O", 0.0601, 0.1769, 0.8052], ["O", 0.9149, 0.6527, 0.6956], ["O", 0.6985, 0.0414, 0.5962], ["O", 0.61, 0.3141, 0.7377], ["O", 0.5104, 0.6075, 0.8712], ["Hf", 0.9168, 0.9981, 0.9131], ["O", 0.0816, 0.7403, 0.605], ["O", 0.1871, 0.8728, 0.5378], ["O", 0.0942, 0.2782, 0.5815], ["O", 0.0123, 0.4342, 0.6553], ["Hf", 0.1906, 0.1495, 0.9117], ["O", 0.4569, 0.3926, 0.8753], ["O", 0.1663, 0.932, 0.8018], ["Hf", 0.3084, 0.1524, 0.6887], ["Ti", 0.7957, 0.7585, 0.6884], ["O", 0.7473, 0.9786, 0.9203], ["O", 0.1416, 0.0717, 0.4888], ["Ti", 0.9667, 0.6214, 0.8284], ["O", 0.458, 0.8487, 0.7446], ["O", 0.5576, 0.2537, 0.5736], ["Ti", 0.0555, 0.7506, 0.914], ["O", 0.1852, 0.3463, 0.8217], ["O", 0.6659, 0.1896, 0.9814], ["O", 0.8194, 0.1339, 0.5376], ["Ti", 0.9407, 0.2033, 0.759], ["Hf", 0.4783, 0.2899, 0.6294], ["O", 0.0443, 0.8857, 0.8705], ["Ti", 0.6118, 0.9036, 0.5991], ["O", 0.8899, 0.1394, 0.9478]]}, "structure_after_r2scan": {"lattice_angstrom": [[11.782, 0.0, 0.0], [0.0, 11.782, 0.0], [0.0, 0.0, 31.241]], "sites_fractional": [["Ga", 0.0075, 0.9873, 0.4669], ["In", 0.2286, 0.2222, 0.4647], ["Ga", 0.0232, 0.5016, 0.4751], ["In", 0.231, 0.7515, 0.4777], ["Ga", 0.4746, 0.9868, 0.4672], ["In", 0.7348, 0.2347, 0.4688], ["Ga", 0.4666, 0.4512, 0.463], ["In", 0.7957, 0.7496, 0.4899], ["As", 0.1082, 0.3686, 0.4246], ["As", 0.3793, 0.1164, 0.4165], ["As", 0.1079, 0.8569, 0.4204], ["As", 0.3791, 0.6234, 0.4324], ["As", 0.618, 0.3709, 0.4186], ["As", 0.8869, 0.1229, 0.4263], ["As", 0.6238, 0.8598, 0.4361], ["As", 0.8881, 0.6198, 0.4298], ["Ga", 0.9929, 0.2464, 0.3763], ["In", 0.241, 0.9882, 0.3758], ["Ga", 0.9913, 0.74, 0.3762], ["In", 0.251, 0.501, 0.3794], ["Ga", 0.4972, 0.2463, 0.375], ["In", 0.7427, 0.9917, 0.3813], ["Ga", 0.5028, 0.7482, 0.3822], ["In", 0.7526, 0.5047, 0.3776], ["As", 0.1151, 0.125, 0.33], ["As", 0.385, 0.375, 0.33], ["As", 0.1151, 0.625, 0.33], ["As", 0.385, 0.875, 0.33], ["As", 0.6151, 0.125, 0.33], ["As", 0.885, 0.375, 0.33], ["As", 0.6151, 0.625, 0.33], ["As", 0.885, 0.875, 0.33], ["Ga", 0.0, 0.0, 0.2828], ["In", 0.25, 0.25, 0.2828], ["Ga", 0.0, 0.5, 0.2828], ["In", 0.25, 0.75, 0.2828], ["Ga", 0.5, 0.0, 0.2828], ["In", 0.75, 0.25, 0.2828], ["Ga", 0.5, 0.5, 0.2828], ["In", 0.75, 0.75, 0.2828], ["As", 0.1151, 0.375, 0.2357], ["As", 0.385, 0.125, 0.2357], ["As", 0.1151, 0.875, 0.2357], ["As", 0.385, 0.625, 0.2357], ["As", 0.6151, 0.375, 0.2357], ["As", 0.885, 0.125, 0.2357], ["As", 0.6151, 0.875, 0.2357], ["As", 0.885, 0.625, 0.2357], ["Ga", 0.0, 0.25, 0.1886], ["In", 0.25, 0.0, 0.1886], ["Ga", 0.0, 0.75, 0.1886], ["In", 0.25, 0.5, 0.1886], ["Ga", 0.5, 0.25, 0.1886], ["In", 0.75, 0.0, 0.1886], ["Ga", 0.5, 0.75, 0.1886], ["In", 0.75, 0.5, 0.1886], ["As", 0.1151, 0.125, 0.1414], ["As", 0.385, 0.375, 0.1414], ["As", 0.1151, 0.625, 0.1414], ["As", 0.385, 0.875, 0.1414], ["As", 0.6151, 0.125, 0.1414], ["As", 0.885, 0.375, 0.1414], ["As", 0.6151, 0.625, 0.1414], ["As", 0.885, 0.875, 0.1414], ["Ga", 0.99, 0.0059, 0.0953], ["In", 0.2435, 0.2619, 0.0945], ["Ga", 0.0055, 0.4994, 0.0907], ["In", 0.2453, 0.7554, 0.0951], ["Ga", 0.5005, 0.9994, 0.093], ["In", 0.7615, 0.2379, 0.0949], ["Ga", 0.4981, 0.5026, 0.0949], ["In", 0.7494, 0.7531, 0.0907], ["As", 0.1065, 0.3664, 0.0396], ["As", 0.3989, 0.1453, 0.051], ["As", 0.1115, 0.8869, 0.0489], ["As", 0.3689, 0.6204, 0.0501], ["As", 0.6299, 0.3794, 0.0552], ["As", 0.861, 0.0931, 0.0445], ["As", 0.606, 0.8708, 0.039], ["As", 0.8887, 0.6325, 0.0409], ["Ga", 0.969, 0.2137, 0.996], ["In", 0.2241, 0.0523, 0.0157], ["Ga", 0.0032, 0.7718, 0.9983], ["In", 0.2712, 0.4753, 0.9973], ["Ga", 0.5195, 0.2722, 0.0027], ["In", 0.6662, 0.0109, 0.9755], ["Ga", 0.4775, 0.7335, 0.0003], ["In", 0.7694, 0.4746, 0.0017], ["O", 0.5344, 0.8769, 0.6534], ["O", 0.3237, 0.5043, 0.8288], ["O", 0.2526, 0.9738, 0.8914], ["Hf", 0.7672, 0.6514, 0.5876], ["Ti", 0.5773, 0.8919, 0.7072], ["O", 0.7039, 0.9771, 0.7015], ["Ti", 0.2261, 0.5506, 0.7811], ["O", 0.3357, 0.904, 0.4784], ["O", 0.2494, 0.2367, 0.7356], ["O", 0.2204, 0.0333, 0.5815], ["Hf", 0.6904, 0.9892, 0.8471], ["Ti", 0.4923, 0.7386, 0.8529], ["Ti", 0.5921, 0.562, 0.6512], ["O", 0.9633, 0.6501, 0.8796], ["O", 0.1457, 0.4778, 0.5848], ["O", 0.988, 0.449, 0.8336], ["Hf", 0.7665, 0.2689, 0.9354], ["O", 0.1909, 0.7329, 0.8814], ["O", 0.9613, 0.0111, 0.7679], ["O", 0.3898, 0.8548, 0.9782], ["Ti", 0.895, 0.4911, 0.6614], ["O", 0.6034, 0.6978, 0.6122], ["O", 0.5142, 0.0316, 0.9271], ["O", 0.5246, 0.4247, 0.5192], ["O", 0.7487, 0.5898, 0.6572], ["O", 0.8185, 0.7845, 0.633], ["O", 0.8731, 0.2924, 0.601], ["O", 0.3775, 0.7985, 0.8161], ["O", 0.9919, 0.9419, 0.5959], ["O", 0.357, 0.3236, 0.5929], ["O", 0.0454, 0.1023, 0.8803], ["O", 0.5285, 0.0601, 0.8398], ["O", 0.4954, 0.0161, 0.7391], ["O", 0.5962, 0.529, 0.7118], ["O", 0.2687, 0.9781, 0.7133], ["O", 0.4267, 0.2774, 0.7986], ["Ti", 0.289, 0.471, 0.6059], ["O", 0.6286, 0.8141, 0.8433], ["Hf", 0.1465, 0.8711, 0.5962], ["O", 0.6722, 0.7503, 0.7204], ["O", 0.4415, 0.4675, 0.7566], ["O", 0.3048, 0.0707, 0.9563], ["O", 0.4125, 0.8209, 0.8924], ["O", 0.1048, 0.1469, 0.9735], ["O", 0.1044, 0.6327, 0.8007], ["O", 0.5557, 0.6392, 0.7921], ["O", 0.9526, 0.8586, 0.9499], ["Ti", 0.2684, 0.0026, 0.5206], ["O", 0.4728, 0.2657, 0.946], ["Hf", 0.4908, 0.1841, 0.8938], ["O", 0.4423, 0.2472, 0.6951], ["O", 0.5151, 0.4169, 0.6545], ["O", 0.8751, 0.8309, 0.7259], ["Ti", 0.239, 0.1857, 0.5907], ["Hf", 0.1519, 0.3537, 0.6922], ["O", 0.7436, 0.3192, 0.5295], ["Hf", 0.502, 0.4781, 0.9378], ["O", 0.8908, 0.2614, 0.7997], ["O", 0.6705, 0.4205, 0.9449], ["O", 0.5821, 0.1617, 0.4847], ["Ti", 0.0025, 0.3652, 0.5847], ["Hf", 0.7456, 0.1964, 0.5797], ["O", 0.2004, 0.2103, 0.6549], ["Hf", 0.4618, 0.2267, 0.52], ["O", 0.2687, 0.4497, 0.6612], ["Hf", 0.0237, 0.2894, 0.8483], ["Ti", 0.82, 0.9659, 0.7407], ["O", 0.7278, 0.9134, 0.786], ["O", 0.5244, 0.6324, 0.9597], ["O", 0.7243, 0.8163, 0.5555], ["Ti", 0.3846, 0.946, 0.934], ["O", 0.8608, 0.292, 0.8781], ["Hf", 0.0432, 0.9958, 0.8247], ["Ti", 0.5177, 0.3864, 0.7159], ["O", 0.1133, 0.618, 0.5013], ["O", 0.6679, 0.2154, 0.6464], ["O", 0.9039, 0.9058, 0.5009], ["O", 0.9836, 0.4407, 0.53], ["O", 0.0894, 0.6896, 0.9601], ["Hf", 0.2863, 0.3846, 0.8768], ["O", 0.0268, 0.2628, 0.7216], ["O", 0.7166, 0.5904, 0.5255], ["Ti", 0.6622, 0.4527, 0.5408], ["Hf", 0.0385, 0.6091, 0.5604], ["O", 0.134, 0.3058, 0.9005], ["O", 0.9067, 0.5362, 0.6026], ["O", 0.8616, 0.0149, 0.8474], ["Ti", 0.4654, 0.6413, 0.7344], ["O", 0.389, 0.1219, 0.6292], ["O", 0.3752, 0.3297, 0.4773], ["O", 0.8092, 0.377, 0.6899], ["Hf", 0.8556, 0.9458, 0.5619], ["O", 0.8765, 0.3408, 0.9778], ["O", 0.8997, 0.7006, 0.5463], ["Ti", 0.2654, 0.8455, 0.8576], ["O", 0.3123, 0.4749, 0.9297], ["Hf", 0.5017, 0.4712, 0.8214], ["O", 0.3453, 0.0807, 0.7908], ["Hf", 0.5243, 0.143, 0.7824], ["Ti", 0.7489, 0.2715, 0.833], ["Ti", 0.7412, 0.2454, 0.6969], ["O", 0.3171, 0.646, 0.7495], ["O", 0.3659, 0.6021, 0.5953], ["O", 0.6926, 0.1413, 0.8036], ["O", 0.463, 0.6534, 0.674], ["O", 0.4847, 0.8576, 0.5738], ["Ti", 0.2702, 0.2228, 0.7919], ["O", 0.3198, 0.2066, 0.8787], ["O", 0.6609, 0.2138, 0.8825], ["Hf", 0.415, 0.7516, 0.6202], ["O", 0.4467, 0.4255, 0.9955], ["Hf", 0.3415, 0.9223, 0.7643], ["O", 0.2821, 0.8378, 0.6328], ["O", 0.6603, 0.4899, 0.597], ["O", 0.4278, 0.0514, 0.5202], ["O", 0.6556, 0.3872, 0.8202], ["Hf", 0.6997, 0.7376, 0.7857], ["O", 0.8331, 0.6519, 0.7998], ["O", 0.8345, 0.1368, 0.723], ["O", 0.1688, 0.4576, 0.7429], ["O", 0.2829, 0.1886, 0.5317], ["O", 0.0916, 0.1584, 0.803], ["O", 0.9323, 0.6131, 0.6928], ["O", 0.7037, 0.0107, 0.5948], ["O", 0.6239, 0.2771, 0.7363], ["O", 0.5122, 0.5913, 0.8708], ["Hf", 0.9081, 0.9918, 0.9114], ["O", 0.1009, 0.7127, 0.6006], ["O", 0.1992, 0.8541, 0.5358], ["O", 0.1008, 0.25, 0.5797], ["O", 0.0255, 0.4049, 0.6516], ["Hf", 0.186, 0.1395, 0.9155], ["O", 0.4657, 0.3763, 0.8759], ["O", 0.1917, 0.9135, 0.8072], ["Hf", 0.3172, 0.126, 0.688], ["Ti", 0.8207, 0.7252, 0.6851], ["O", 0.7357, 0.9663, 0.9114], ["O", 0.1423, 0.0587, 0.4888], ["Ti", 0.9687, 0.5963, 0.8254], ["O", 0.4655, 0.8064, 0.7399], ["O", 0.5695, 0.2315, 0.5721], ["Ti", 0.0504, 0.7493, 0.9088], ["O", 0.1913, 0.3354, 0.8219], ["O", 0.6615, 0.1863, 0.9772], ["O", 0.8415, 0.1049, 0.5425], ["Ti", 0.9625, 0.1771, 0.7584], ["Hf", 0.4931, 0.2561, 0.6289], ["O", 0.0232, 0.8845, 0.8735], ["Ti", 0.6189, 0.8754, 0.5965], ["O", 0.879, 0.1324, 0.9455]]}, "definitions": "The barrier for holes is the channel's valence edge less the insulator's, and that for electrons is the insulator's conduction edge less the channel's. By our own rule, the glass's valence edge passes over one filled level for every 20 anions, which in oxides usually puts it 0.2 to 0.7 eV under the highest, and with nitrogen can put it further. Its conduction edge passes over up to as many empty levels that are spread over fewer than ten atoms.", "run_times": ["r²SCAN and HSE06 on the channel's crystal in our DFT code (8 atoms): 279 s on 16 vCPUs (AMD EPYC).", "melt, quench and vibrations of the glass with PET-MAD, 6 runs (102 atoms): 2,140 to 2,190 s each on 4 vCPUs (AMD EPYC).", "r²SCAN relaxation of the glass in our DFT code, 6 runs (102 atoms): 198 to 529 s each on 16 vCPUs (AMD EPYC, Intel Xeon).", "levels of the glass in our DFT code, once with HSE06 and twice with dielectric-dependent PBE0, 6 runs (102 atoms): 435 to 1,007 s each on 16 vCPUs (AMD EPYC, Intel Xeon).", "melt and quench of the insulator on the channel with PET-MAD, 10 runs (238 atoms): 648 to 1,437 s each on 16 vCPUs (AMD EPYC, Intel Xeon).", "r²SCAN relaxation of the stack in our DFT code, 10 runs (238 atoms): 270 to 818 s each on 16 vCPUs (AMD EPYC, Intel Xeon)."]}